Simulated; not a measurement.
{"title": "AsH₂C(CH₃)₃(g) → AsH₂* + C(CH₃)₃*, at two bonded surface atoms (bare In and bare As) on InAs(110)", "sort": "dissociative adsorption", "process": "epitaxy on InAs from the vapour, or its doping, pretreatment or contamination", "equation": "AsH₂C(CH₃)₃(g) → AsH₂* + C(CH₃)₃*", "surface": "InAs(110): unreconstructed, and the face of cleavage rather than the usual one of growth. It is clean. The site is two bonded surface atoms (In and As), which are bare. In the equation, * marks a group on the surface.", "molecules": ["tert-butylarsine"], "series": [{"series": "dissociative adsorption, as the reaction changes (crystal: InAs; face: (110); cover of the other sites: none; at two bonded surface atoms (bare In and bare As))", "what_changes": "the reaction", "here": "AsH₂C(CH₃)₃(g) → AsH₂* + C(CH₃)₃*"}, {"series": "dissociative adsorption, as the crystal changes (reaction: AsH₂C(CH₃)₃(g) → AsH₂* + C(CH₃)₃*; face: (110); cover of the other sites: none; site: two bonded surface atoms)", "what_changes": "the crystal", "here": "InAs, at two bonded surface atoms (bare In and bare As)"}], "method": {"slab": "The slab has 5 atomic layers, and was built at the bulk's r²SCAN+rVV10 lattice constants. Its lowest layer is held, as is the underside's ending of H. The top's reconstruction and cover were chosen, and weren't tested against others. For this record DFT relaxed all but the 24 held atoms of the slab's 72 (In₃₀As₃₀H₁₂), in a periodic cell of 12.90 by 12.17 Å at 90° (1.57 nm²) that is 30 Å high.", "dft": "Plane-wave PAW DFT in our DFT code, with a cutoff of 510 eV (around which the plane waves fade out), a 2×2 mesh of k-points shifted from Γ by 0.5 and 0.5 of a step, Gaussian smearing of 0.02 eV and a dipole correction. Each gas is one molecule in a box, at the same cutoff. Structures were converged on r²SCAN+rVV10's own forces, to 0.03 eV/Å unless a doubt says otherwise, by our optimiser, in which a learned potential only chooses the next point. Each energy is then a single point with a search for lower electronic states, magnetic ones included. The values in HSE06-D3(BJ), rev-vdW-DF2, RPBE and ωB97M-V are such single points on r²SCAN+rVV10's structures, and not those methods' own minima or saddles. RPBE has no dispersion term, so can put a state that dispersion binds, as it does a large adsorbed molecule, far too high.", "search": "Paths were searched with the potential PET-MAD (PET-MAD-S 1.6, learned from r²SCAN without spin), with D3(BJ) added. From 2 choices of reacting atoms it relaxed 287 poses with the bonds half made, tried to climb from 48 of them to saddles, and drove the bonds from 30 other starts, and found 5 paths, repeats included. The choices were of these sorts: AsH₂ goes to the In atom and C(CH₃)₃ to the As atom; AsH₂ goes to the As atom and C(CH₃)₃ to the In atom. 2 of the lowest paths were then tried in DFT. A path, or another reaction altogether, may exist.", "warnings": "The optimiser's points go through the program's interface for dynamics, which can warn of a trajectory's energy whenever the search jumps to an unrelated structure. A real change of electronic state at a given structure shows against its single point, and is then listed as a doubt."}, "known_errors": ["This sort of step missed our check against measurements. Against 3 measured activation energies of hydrides' and HCl's sticking on Si(001) and Ge(001), with zero-point terms added and the lowest of our mechanisms for each, r²SCAN+rVV10 was off by 0.33 eV on average (98% of their mean size), and too low in each. On the same structures the error was 0.26 eV (77%) in HSE06-D3(BJ), 0.21 eV (62%) in rev-vdW-DF2, 0.19 eV (57%) in RPBE. An apparent activation energy of sticking is only a rough measure of the saddle's energy from the gas.", "In 94 random steps of this kind, a second search with two to four times the tries found a path more than 0.1 eV lower, or one with no barrier, in 6, where barriers averaged 1.0 eV. Six slower ones hadn't ended, and neither search can find a mechanism that wasn't among its routes.", "On our structures, mostly of non-metals, VASP's single points repeated 133 of r²SCAN+rVV10's barriers to 0.008 eV on average (1% of their mean size), and 159 reaction energies to 0.012 eV (1%). A finer k-mesh moved such values by under 0.01 eV on average (under 1%), and by 0.17 eV at most.", "Energies are electronic ones, extrapolated to no smearing, with no zero-point, thermal or entropy terms and no spin–orbit coupling. They hold for this slab and coverage, and the slab's size wasn't varied for this case."], "reacting_bonds": {"where_the_product's_search_began": "AsH₂ goes to the In atom and C(CH₃)₃ to the As atom", "bonds_to_form": ["As73–In8", "C74–As4"], "bonds_to_break": ["As73–C74"]}, "outcome": "No path for this step was found, so the barrier is unknown. One search ended thus: “It reacted in another way first.” The product is the lowest that a separate search with the potential found, relaxed by DFT.", "values": [{"quantity": "barrier", "definition": "No path was found.", "eV": null}, {"quantity": "adsorption energy", "definition": "The energy of the adsorbed complex less that of the reactants apart. It's negative where the gas binds, before it reacts. Only places near the reacting sites were searched.", "eV": {"r²SCAN+rVV10": -0.94, "HSE06-D3(BJ)": -1.17, "rev-vdW-DF2": -0.76, "RPBE": -0.06, "ωB97M-V": -0.99}, "agreement": "The slab's 4 methods with dispersion agree on the sign, and span 0.41 eV, or 44% of r²SCAN+rVV10's value. RPBE, without dispersion, has the same sign as r²SCAN+rVV10."}, {"quantity": "reaction energy", "definition": "The energy of the surface after the step less that of the reactants apart. It's negative where the step releases energy.", "eV": {"r²SCAN+rVV10": -1.02, "HSE06-D3(BJ)": -1.31, "rev-vdW-DF2": -0.85, "RPBE": 0.19, "ωB97M-V": -1.14}, "agreement": "The slab's 4 methods with dispersion agree on the sign, and span 0.46 eV, or 45% of r²SCAN+rVV10's value. RPBE, without dispersion, has the opposite sign to r²SCAN+rVV10."}], "states": {"about": "All of these are r²SCAN+rVV10's, unless a key names another method. An atom's number is its place in the cell, and a bonded neighbour is any atom within about 1.3 times the sum of the covalent radii, which at a saddle can be a mere contact. Energies count from the surface before the step, with any arriving gas far away. Stiff vibrations are the harmonic ones above 1300 cm⁻¹, of the atoms around the reacting bonds alone. A slab's gap and edges are those of the whole thin slab at its k-points, surface states and underside included, so they aren't the material's own. Those points omit Γ, so they can overstate even the slab's gap, and serve only to compare states. Where a molecule has no bound empty level, its LUMO is a state of its box. The dipole is the whole cell's, and is positive where its positive end is on top.", "in_order": [{"state": "the surface before the step", "is": "a minimum", "bonded_neighbours_Å": {"As4": "In7 2.61, In8 2.61, In16 2.65", "In8": "As20 2.60, As5 2.61, As4 2.61"}, "bader_charges_e": {"As4": -0.68, "In8": 0.74}, "gap_eV": {"r²SCAN+rVV10": 1.79, "HSE06-D3(BJ)": 2.13}, "band_edges_from_the_vacuum_eV": {"r²SCAN+rVV10": {"highest_filled": -5.36, "lowest_empty": -3.57}, "HSE06-D3(BJ)": {"highest_filled": -5.51, "lowest_empty": -3.38}}, "dipole_e_Å": 0.12}, {"state": "the arriving gas", "is": "a molecule of AsC₄H₁₁", "lengths_Å": {"As73–C74": 2.01}, "stiff_vibrations_per_cm": [2159, 2173], "bonded_neighbours_Å": {"As73": "H88 1.52, H87 1.52, C74 2.01", "C74": "C79 1.52, C83 1.53, C75 1.53, As73 2.01"}, "bader_charges_e": {"As73": 0.73, "C74": -0.19}, "homo_lumo_gap_eV": {"r²SCAN+rVV10": 5.76, "HSE06-D3(BJ)": 5.99}}, {"state": "the adsorbed complex", "is": "a minimum off the path, the lowest that was found with the gas whole, which may lie at another site", "energy_eV": -0.94, "lengths_Å": {"As73–C74": 1.99, "As73–In8": 2.82, "H88–As11": 2.97}, "stiff_vibrations_per_cm": [2209, 2235], "bonded_neighbours_Å": {"In8": "As20 2.62, As4 2.64, As5 2.64, As73 2.82", "As11": "In3 2.61, In2 2.61, In23 2.66", "As73": "H88 1.50, H87 1.51, C74 1.99, In8 2.82", "C74": "C75 1.52, C79 1.53, C83 1.53, As73 1.99", "H88": "As73 1.50"}, "bader_charges_e": {"In8": 0.78, "As11": -0.73, "As73": 0.69, "C74": -0.19, "H88": -0.21, "sum over the atoms from the gas": 0.13}, "gap_eV": {"r²SCAN+rVV10": 1.8, "HSE06-D3(BJ)": 2.15}, "dipole_e_Å": 0.72}, {"state": "the surface after the step", "is": "a minimum", "energy_eV": -1.02, "lengths_Å": {"As73–In8": 2.64, "C74–As4": 2.04, "As73–C74": 4.91}, "stiff_vibrations_per_cm": [2138, 2162], "bonded_neighbours_Å": {"As4": "C74 2.04, In7 2.63, In16 2.67, In8 2.75", "In8": "As73 2.64, As5 2.64, As20 2.65, As4 2.75", "As73": "H88 1.52, H87 1.52, In8 2.64", "C74": "C79 1.52, C83 1.52, C75 1.52, As4 2.04"}, "bader_charges_e": {"As4": -0.35, "In8": 0.79, "As73": 0.26, "C74": -0.16, "sum over the atoms from the gas": -0.42}, "gap_eV": {"r²SCAN+rVV10": 1.8, "HSE06-D3(BJ)": 2.15}, "band_edges_from_the_vacuum_eV": {"r²SCAN+rVV10": {"highest_filled": -5.14, "lowest_empty": -3.33}, "HSE06-D3(BJ)": {"highest_filled": -5.32, "lowest_empty": -3.16}}, "dipole_e_Å": 0.29}]}, "structures": {"about": "Positions in Å of the reacting groups and the atoms that hold them, with the vacuum along +z. The slab is periodic in its plane, so two bonded atoms may be printed a cell apart. The minima and saddles are r²SCAN+rVV10's.", "the surface before the step": "As4 2.15 4.26 16.28; As5 6.46 4.26 16.28; In7 0.00 5.55 15.55; In8 4.31 5.54 15.56; In16 2.15 2.97 13.96; As20 4.30 7.52 13.86", "the surface after the step": "As4 2.20 4.57 16.00; As5 6.46 4.27 16.31; In7 -0.16 5.63 15.53; In8 4.51 6.05 16.13; In16 2.18 2.92 13.90; As20 4.31 7.45 13.89; As73 4.37 7.74 18.16; C74 2.00 3.46 17.70; C75 1.30 4.32 18.74; H76 1.26 3.77 19.69; H77 1.83 5.26 18.92; H78 0.27 4.54 18.45; C79 1.20 2.20 17.41; H80 1.07 1.64 18.35; H81 0.20 2.43 17.02; H82 1.72 1.55 16.71; C83 3.41 3.09 18.16; H84 3.33 2.46 19.05; H85 3.96 2.54 17.40; H86 3.99 3.97 18.43; H87 5.35 6.89 18.96; H88 3.18 6.99 18.76"}, "run_times": ["relaxations with the learned potential PET-MAD and D3(BJ) (72 atoms): 22 s on 8 vCPUs (AMD EPYC).", "search for the step's paths with the learned potential PET-MAD and D3(BJ), 2 runs (88 atoms): 1,823 to 8,263 s each on 16 vCPUs (AMD EPYC, Intel Xeon).", "r²SCAN+rVV10 relaxation in our DFT code, with the learned potential PET-MAD choosing the steps, 8 runs (72 to 88 atoms): 67 to 960 s each on 16 vCPUs (AMD EPYC, Intel Xeon).", "r²SCAN+rVV10 single point in our DFT code, with a search for lower electronic states, 8 runs (72 to 88 atoms): 183 to 446 s each on 16 vCPUs (AMD EPYC, AMD EPYC 9755, Intel Xeon, Intel Xeon 6975P-C).", "r²SCAN+rVV10 relaxation of a molecule in our DFT code, with the learned potential PET-MAD choosing the steps (16 atoms): 36 s on 8 vCPUs (AMD EPYC).", "r²SCAN+rVV10 single point of a molecule in our DFT code, with a search for lower electronic states (16 atoms): 24 s on 8 vCPUs (AMD EPYC).", "r²SCAN+rVV10 search for saddles and their ends in our DFT code, with the learned potential PET-MAD choosing the steps, 2 runs (88 atoms): 8,120 to 28,089 s each on 16 vCPUs (Intel Xeon).", "search for the lowest product with the learned potential PET-MAD and D3(BJ) (88 atoms): 387 s on 16 vCPUs (AMD EPYC).", "rev-vdW-DF2 single point of a molecule in our DFT code, with a search for lower electronic states (16 atoms): 18 s on 8 vCPUs (AMD EPYC).", "RPBE single point of a molecule in our DFT code, with a search for lower electronic states (16 atoms): 15 s on 8 vCPUs (AMD EPYC).", "HSE06-D3(BJ) single point of a molecule in our DFT code, with a search for lower electronic states (16 atoms): 27 s on 8 vCPUs (AMD EPYC).", "ωB97M-V single point of a molecule in our DFT code, with a search for lower electronic states (16 atoms): 60 s on 8 vCPUs (AMD EPYC).", "rev-vdW-DF2 single point in our DFT code, with a search for lower electronic states, 4 runs (72 to 88 atoms): 99 to 279 s each on 16 vCPUs (AMD EPYC, AMD EPYC 9755, Intel Xeon).", "RPBE single point in our DFT code, with a search for lower electronic states, 4 runs (72 to 88 atoms): 133 to 271 s each on 16 vCPUs (Intel Xeon).", "HSE06-D3(BJ) single point in our DFT code, with a search for lower electronic states, 4 runs (72 to 88 atoms): 28 to 37 s each on one H100.", "ωB97M-V single point in our DFT code, with a search for lower electronic states, 4 runs (72 to 88 atoms): 95 to 113 s each on one H100.", "r²SCAN+rVV10 force constants by finite differences in our DFT code, 4 runs (72 to 88 atoms): 1,332 to 5,595 s each on 16 vCPUs (AMD EPYC 9755, Intel Xeon).", "r²SCAN+rVV10 force constants by finite differences in our DFT code (16 atoms): 247 s on 8 vCPUs (Intel Xeon)."]}